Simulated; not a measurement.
{"step": "Ru(C2H5)Cl3* → RuCl3* + C2H5*", "face": "RuAl(100)", "about": "Part of a network of reactions for the thermal atomic layer deposition of RuAl on itself. The slab was cut from the crystal at rev-vdW-DF2's lattice (a = 2.993 Å), and is 8.8 Å thick, with its lowest 57% of atoms held and Al outermost. In rev-vdW-DF2 it had the lowest surface energy of 8 endings of 5 low-index faces that aren't polar, each in its smallest cell, at chemical potentials midway between those of the film's equilibria with its two neighbouring solids. In rev-vdW-DF2's tests of this slab with Cl, CO and an adatom, a finer k-mesh than the energies' moved an energy of adsorption by up to 0.02 eV (0.9%), a wider cell (where the site was the same) by 0.02 eV (0.9%), and more held layers by 0.02 eV (1.2%), where the percentages are of those energies' mean size.", "method": "Plane-wave PAW DFT in our DFT code. rev-vdW-DF2 made the structures and vibrations, from starts that learned potentials proposed, and r²SCAN+rVV10, optB88-vdW and RPBE are single points on those structures. optB88-vdW is close kin to rev-vdW-DF2, so their agreement shows little, and RPBE has no dispersion, so it binds large fragments too weakly. A star marks what is adsorbed. Each fragment is alone in its cell on a clean face, where a film that grows is crowded and rough. Energies are electronic, with no zero-point energy unless they say so. The slab is Al48Ru36, with its lowest 48 atoms held, in a cell of 1.07 nm² by 27.5 Å, with a dipole correction. Its k-mesh is 2×2 shifted for structures and 3×3 for energies, which are extrapolated from a Gaussian smearing of 0.2 eV. Each energy had a search for lower electronic states. rev-vdW-DF2's also tested for a magnet, and the other methods have spin only where it found one. Wavenumbers are with the slab held still, so by the reduced mass the stretch of a bond to one of its atoms is too low, by up to about half where that atom is much the lighter. Reactants and products are each at their lowest found, and apart, from runs that aren't among those timed here. Atoms count as bonded within 1.22 times the sum of their covalent radii plus 0.1 Å, and hollows of different stacking aren't told apart.", "search": "The learned potential PET-MAD began 18 scans and 40 guesses with the bonds half made, and refined the lowest, which it also tried at 24 other places. Another learned potential climbed from 32 copies of the lowest tops. DFT tried 4 of the lowest paths, and a lower one may exist. Moves between sites and conformers are taken to be faster than the step. One calculator jumped between all these structures, which is the likely cause of any warning on its trajectory's energy.", "known_errors": ["Against 15 barriers of small molecules on Ru, Rh, Ir and NiAl, derived from measurements (three are those of functionals that match molecular beams, one of them RPBE), the mean absolute error was 0.41 eV (46% of the mean size) in rev-vdW-DF2, 0.50 (55%) in r²SCAN+rVV10, 0.35 (39%) in optB88-vdW and 0.16 (18%) in RPBE. On average rev-vdW-DF2 put the 7 from the gas 0.56 eV (77%) too low, the 5 splittings on the surface 0.29 eV (31%) too low and the 3 recombinations 0.28 eV (22%) too high. In rev-vdW-DF2, 29 differences between them of over 0.2 eV (0.87 on average) were 58% off, and 86% had the right sign. So rev-vdW-DF2 missed our pass mark (0.2 eV and 25%, with differences under 50% off and 85% right in sign). RPBE met it. Trends between faces are barely tested. No measured case had a halogen, a precursor or a large ligand, or was on Mo or a silicide.", "In all 26 whole reactions that were checked against tabulated enthalpies (of metal halides, carbonyls and RuO₄), all four methods put the way from the gaseous precursor to the film too far uphill, by a mean 1.6 to 1.9 eV a molecule (47% to 57% of the mean size). Their spread doesn't show this error, and how it's shared among the steps is unknown.", "A random 162 steps were searched again on PET-MAD alone, about three times as hard and from another seed. In rev-vdW-DF2 its top was over 0.1 eV lower (about 14% of a typical barrier) in 24, and that much higher in 11. Only 10 of the lower ones were converged saddles that lead to the products, and those were at most 0.5 eV lower.", "As a test of the program alone, VASP made r²SCAN+rVV10 single points on the same structures for 1099 steps of smaller fragments without spin. Its barriers differed from our DFT code's by a mean 0.004 eV (0.6% of their mean size), and by at most 0.03."], "outcome": "The top is a saddle that was converged on DFT's forces, with a negative curvature along its mode. DFT relaxations from its two sides gave the structures before and after it. Those could stop at 0.05 eV/Å, so either may be a shelf and no true minimum.", "top_above_the_reactants_eV": {"r²SCAN+rVV10": 1.76, "optB88-vdW": 1.35, "RPBE": 1.27}, "reaction_energy_eV": {"rev-vdW-DF2": 0.41, "r²SCAN+rVV10": 0.76, "optB88-vdW": 0.3, "RPBE": 0.06, "range": "0.70 eV, 183% of their mean size (0.46 eV without RPBE)", "signs": "agree"}, "rates": {"about": "By transition-state theory, at kT/h over the highest in free energy of the top and the two sides, with no tunnelling, diffusion or count of equivalent paths. Where two fragments meet, a constant is per site, and is to be multiplied by both coverages. The adsorbate's atoms vibrate harmonically on a rigid slab, with imaginary modes and those under 50 cm⁻¹ raised to that, which understates the entropy of what is loosely bound.", "°C": [200, 300, 400], "forward": {"rev-vdW-DF2_zero_point_change_to_the_top_eV": -0.06, "rev-vdW-DF2_prefactor_over_the_top_at_300_°C_per_s": "4.8e+13", "log10_rate_constant_per_s": {"rev-vdW-DF2": [-0.9, 1.7, 3.5], "r²SCAN+rVV10": [-4.4, -1.2, 1.1], "optB88-vdW": [-0.1, 2.4, 4.1], "RPBE": [0.8, 3.1, 4.7], "range": [5.2, 4.3, 3.6], "range_without_RPBE": [4.3, 3.6, 3.0]}}, "backward": {"rev-vdW-DF2_zero_point_change_to_the_top_eV": -0.02, "rev-vdW-DF2_prefactor_over_the_top_at_300_°C_per_s": "1.1e+12", "log10_rate_constant_per_s": {"rev-vdW-DF2": [1.4, 3.3, 4.6], "r²SCAN+rVV10": [1.6, 3.5, 4.8], "optB88-vdW": [1.1, 3.0, 4.4], "RPBE": [-0.6, 1.7, 3.2], "range": [2.2, 1.8, 1.6], "range_without_RPBE": [0.5, 0.5, 0.4]}}}, "in_rev-vdW-DF2": {"apart": {"Ru(C2H5)Cl3*": "Ru to 4 Al; C to 1 Al; Cl to 1 Al (×3)", "RuCl3*": "Ru to 4 Al and 1 Ru; Cl to 1 Al (×3)", "C2H5*": "C to 1 Al"}, "along_the_path": {"before": {"eV_against_the_top_on_the_structures_mesh": -1.21, "parting_Ru1–C2_Å": 2.13, "bonded": "Ru to 4 Al; C to 1 Al; Cl to 1 Al (×3)"}, "top": {"eV_against_the_top_on_the_structures_mesh": 0.0, "parting_Ru1–C2_Å": 3.51, "bonded": "Ru to 4 Al and 1 Ru; C to 1 Al; Cl to 1 Al (×3)"}, "after": {"eV_against_the_top_on_the_structures_mesh": -0.92, "parting_Ru1–C2_Å": 4.67, "bonded": "Ru to 4 Al and 1 Ru; C to 1 Al; Cl to 1 Al (×3)"}}, "at_the_top": {"bonds_to_the_slab_Å": {"Ru1–Al(s)": [2.48, 2.59, 2.67, 2.75], "Ru1–Ru(s)": [2.99], "C2–Al(s)": [2.12], "Cl9–Al(s)": [2.35], "Cl10–Al(s)": [2.3], "Cl11–Al(s)": [2.27]}, "own_bonds_Å": {"C2–C5": 1.53, "Ru1–Cl9": 2.64, "Ru1–Cl10": 2.38, "Ru1–Cl11": 2.42}, "bader_charge_e": -3.53, "bader_charges_e": {"Ru1": -0.59, "C2": -0.59, "C5": 0.02, "Cl9": -0.74, "Cl10": -0.71, "Cl11": -0.73}, "work_function_eV": {"clean": 3.36, "with_it": 4.53}, "d_band_centre_of_the_bonded_atoms_when_clean_eV": -1.24, "largest_move_of_a_slab_atom_Å": 0.45, "wavenumbers_cm-1": "29i 49 52 75 79 96 106 133 145 161 182 187 207 215 229 264 296 360 555 863 923 972 1138 1210 1341 1350 1414 1434 2599 2821 2938 2965 2983", "structure_Å": "Ru1 0.00 0.00 1.75; C2 1.49 -3.15 2.15; H3 2.36 -3.87 2.05; H4 1.92 -2.33 2.74; C5 0.43 -3.89 2.96; H6 -0.02 -4.73 2.38; H7 -0.39 -3.21 3.23; H8 0.82 -4.34 3.89; Cl9 -0.46 2.47 2.56; Cl10 -2.20 -0.61 2.42; Cl11 2.30 0.39 2.37; Ru(s) 0.13 -0.16 -1.23; Al(s) -0.32 1.96 0.27; Al(s) 2.19 0.28 0.11; Al(s) -1.95 -0.56 0.14; Al(s) 0.67 -2.22 0.43"}}, "doubts": ["Some of these results are doubtful; see the notes after them."], "notes_on_the_results": {"doubts": ["RuCl3* is 0.34 eV higher in rev-vdW-DF2 in the lowest pose found with no bond past the usual limit."]}, "run_times": ["a search for a fragment's poses with the learned potential PET-MAD (95 atoms): 584 s on 16 vCPUs (AMD EPYC).", "a search for a step's saddles with the learned potential PET-MAD (95 atoms): 2,293 s on 16 vCPUs (Intel Xeon).", "rev-vdW-DF2 search for a saddle and its ends in our DFT code, with the learned potential PET-MAD choosing the steps, 2 runs (95 atoms): 1,301 to 1,911 s each on 16 vCPUs (AMD EPYC).", "rev-vdW-DF2 relaxation of a slab in our DFT code (84 atoms): 28 s on 16 vCPUs (AMD EPYC).", "rev-vdW-DF2 single point on a slab in our DFT code, with a search for lower electronic states, 3 runs (84 to 95 atoms): 16 to 260 s each on 16 vCPUs (AMD EPYC, Intel Xeon).", "r²SCAN+rVV10 single point on a slab in our DFT code, with a search for lower electronic states, 2 runs (84 to 95 atoms): 105 to 203 s each on 16 vCPUs (AMD EPYC).", "optB88-vdW single point on a slab in our DFT code, with a search for lower electronic states, 2 runs (84 to 95 atoms): 30 to 47 s each on 16 vCPUs (AMD EPYC).", "RPBE single point on a slab in our DFT code, with a search for lower electronic states, 2 runs (84 to 95 atoms): 25 to 78 s each on 16 vCPUs (AMD EPYC, Intel Xeon).", "searches for saddles and their ends with a learned potential, and not DFT (95 atoms): 34 s on one shared H100.", "rev-vdW-DF2 force constants of an adsorbate by finite differences in our DFT code, 2 runs (95 atoms): 900 to 998 s each on 16 vCPUs (AMD EPYC, Intel Xeon)."]}